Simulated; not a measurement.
{"formula": "Mg(H2SO4)2(HSO4)2", "space_group": "P2_1/c", "property": "refractive index and optical absorption", "method": {"name": "r²SCAN+rVV10 by independent particles, moved to HSE06's gap, without excitons, local fields, phonons or spin–orbit coupling", "program": "dft", "known_error": "In our tests on 54 crystals with direct gaps over 1.2 eV, it missed the refractive index measured below the gap by 3% on average, while Abbe numbers were about a quarter too high, and absorption near the edge was often only half the measured."}, "notes": ["Local fields would lower the index and the absorption most for light polarised perpendicular to its chains.", "The onsets share the error of HSE06's gap. In our tests on 19 crystals other than halides to which it gave over 6 eV, HSE06 missed the measured gap, mostly an edge of absorption, by 0.65 eV on average, and was usually too narrow.", "The remaining notes are on the crystal's structure and ground state.", "The gap in r²SCAN+rVV10 is typically 20 to 30% too narrow, by our tests."], "structure": {"cell": {"a": 5.054, "b": 15.199, "c": 7.693, "beta": 104.6}, "sites": [["Mg", "2a", 0, 0, 0], ["H", "4e", 0.1727, 0.2316, 0.7982], ["H", "4e", 0.2797, 0.5246, 0.09], ["H", "4e", 0.4403, 0.7385, 0.8597], ["S", "4e", 0.1344, 0.6664, 0.2485], ["S", "4e", 0.4195, 0.085, 0.7593], ["O", "4e", 0.0219, 0.1075, 0.1697], ["O", "4e", 0.0531, 0.2354, 0.3649], ["O", "4e", 0.2891, 0.6286, 0.1337], ["O", "4e", 0.2881, 0.0578, 0.8976], ["O", "4e", 0.2742, 0.0412, 0.5786], ["O", "4e", 0.2922, 0.5623, 0.6989], ["O", "4e", 0.3228, 0.7167, 0.4044], ["O", "4e", 0.3745, 0.1794, 0.7185]], "relaxed_in": "r²SCAN+rVV10", "starting_structure": "a measured one from the Crystallography Open Database"}, "values": {"refractive_index_at_long_wavelengths": 1.55, "electronic_permittivity": 2.4, "refractive_index_at_589_nm": 1.56, "refractive_index_at_589_nm_by_polarisation": {"at 48° from c": 1.52, "along b": 1.57, "at 33° from a": 1.58}, "birefringence_at_long_wavelengths": 0.057, "birefringence_at_589_nm": 0.059, "abbe_number": 91, "onset_of_direct_absorption_at_1_per_μm_eV": 9.44, "onset_above_band_gap_eV": 1.13, "onset_of_direct_absorption_at_10_per_μm_eV": 10.22, "direct_absorption_at_589_nm_per_μm": 0, "efficiency_of_an_ideal_solar_cell_0.5_μm_thick_by_direct_absorption_percent": 0.0}, "ground_state": {"method": "r²SCAN+rVV10", "program": "dft", "energy_above_hull_meV_per_atom": 0, "magnetic_order": "none"}, "notes_on_the_results": {"notes": ["Every transition is moved up by 1.34 eV, which makes the least direct gap 8.30 eV, as in HSE06. That is also its band gap.", "The transition across r²SCAN+rVV10's least direct gap, at Γ, is forbidden or nearly so: its Kane energy 2|p|²/m is under 0.01 eV. The first transition at that point whose mean Kane energy is 1 eV or more lies 1.59 eV higher.", "Direct absorption that is under 1 per μm, but can still matter in a thick piece, begins at the least direct gap of 8.30 eV.", "Some polarisation reaches 1 per μm at 9.35 eV, and at 9.70 eV all of them do, a spread of 0.34 eV. The first polarisation lies along b and the last at 30° from c, 90° apart.", "Up to 15 eV, the mean ε₂, smoothed by 0.1 eV, has a peak of 4.3 at 11.9 eV."]}, "run_times": {"this_property": ["HSE06 single point with band energies (54 atoms, 10 k-points, bands at 7 k-points): 32 s on 16 vCPUs (AMD EPYC).", "r²SCAN+rVV10 single point with independent-particle optics (54 atoms, 30 k-points, 288 bands, k·p interpolation between the k-points): 72 s on 16 vCPUs (AMD EPYC).", "r²SCAN+rVV10 single point with independent-particle optics (54 atoms, 30 k-points, 1 k-point for the optics, 104 empty bands): 34 s on 16 vCPUs (AMD EPYC).", "Together these used 37 vCPU-minutes."]}}